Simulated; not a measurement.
{"formula": "V12Ge3Sb", "space_group": "Pmmm", "property": "relaxed structure and formation energy", "method": {"name": "r²SCAN", "program": "dft", "known_error": "On magnetic metals in our tests, it missed measured formation enthalpies by 0.08 eV per atom and volumes by 2% on average. Its competing phases and elements may have used any of our builds. Put on one zero, their energies agreed within 0.13 meV per atom in nine of ten, but about one magnetic run in fifty ended in another state."}, "notes": ["A learned potential took the relaxation's first steps, and DFT finished it. No distortion of lower symmetry was looked for, except any that an order of spins or orbitals brings, so the crystal may be unstable against one.", "The values with spin–orbit coupling rest on a further run, with no atom moved and the spins started along c. All the others leave it out.", "The hull is built from a list of measured and predicted phases of these elements, in the same method. Most of those were relaxed by a learned potential and then loosely by DFT, which in a few left the potential's cell as it was.", "In our tests the cohesive energies of 22 transition metals missed by 0.4 eV per atom on average, and a compound carries its elements' errors in proportion.", "The states at the Fermi level are averaged over about 0.1 eV.", "A label such as V1 counts that element's sites, in the structure's order.", "The formation energy is relative to bcc V, diamond Ge and rhombohedral Sb.", "Our list of phases has no other structure of this formula, so none was compared."], "caution": "Some of these results are doubtful; see the notes after them.", "values": {"formation_energy_eV_per_atom": -0.348, "energy_above_hull_meV_per_atom": 10, "cohesive_energy_eV_per_atom": 4.74, "band_gap_eV": 0.0, "states_at_fermi_level_per_eV_per_atom": 1.2, "unenhanced_sommerfeld_coefficient_mJ_per_K2_per_mol_of_atoms": 2.83, "density_g_per_cm3": 7.22, "volume_Å3_per_atom": 13.66, "magnetic_order": "ferrimagnetic", "kind_of_order_is_decided_in_this_method": false, "net_moment_μB_per_formula_unit": 0.88, "formation_energy_with_spin_orbit_eV_per_atom": -0.348, "band_gap_with_spin_orbit_eV": 0.0, "dimensions_of_bonding": 3, "is_polar": false, "nearest_neighbours_Å": {"V–V": 2.3, "V–Ge": 2.62, "V–Sb": 2.7}, "neighbours": {"V1 and V3": "10 V (2 at 2.32 to 2.44 and 8 at 2.85 to 2.94 Å) and 4 Ge at 2.67 to 2.68 Å", "V2 and V4": "10 V (2 at 2.30 to 2.53 and 8 at 2.94 to 2.99 Å), 2 Ge at 2.65 Å and 2 Sb at 2.70 Å", "V5": "10 V (2 at 2.35 to 2.45 and 8 at 2.85 to 2.99 Å), 3 Ge (1 at 2.62 and 2 at 2.66 Å) and 1 Sb at 2.74 Å", "Ge1 and Ge2": "12 V at 2.62 to 2.68 Å [icosahedron]", "Sb": "12 V (8 at 2.70 and 4 at 2.74 Å) [icosahedron]"}, "lowest_mixture_of_other_formulas": [{"formula": "V3Ge", "space_group": "Pm-3n", "share_of_atoms": 0.75, "formation_energy_eV_per_atom": -0.384, "structure_is_from": "the Materials Project"}, {"formula": "V3Sb", "space_group": "Pm-3n", "share_of_atoms": 0.25, "formation_energy_eV_per_atom": -0.278, "structure_is_from": "the Materials Project"}], "energy_above_that_mixture_meV_per_atom": 10}, "structure": {"cell": {"a": 4.779, "b": 4.799, "c": 9.531}, "sites": [["V", "2i", 0.2553, 0, 0], ["V", "2j", 0.2405, 0, 0.5], ["V", "2r", 0, 0.5, 0.1242], ["V", "2r", 0, 0.5, 0.3675], ["V", "4v", 0.5, 0.2451, 0.2428], ["Ge", "1f", 0.5, 0.5, 0], ["Ge", "2q", 0, 0, 0.249], ["Sb", "1h", 0.5, 0.5, 0.5]], "relaxed_in": "r²SCAN", "before_relaxation": {"source": "a calculated one from the Alexandria database", "space_group": "Pmmm", "cell": {"a": 4.808, "b": 4.821, "c": 9.572}, "sites": [["V", "2i", 0.2548, 0, 0], ["V", "2j", 0.2405, 0, 0.5], ["V", "2r", 0, 0.5, 0.1239], ["V", "2r", 0, 0.5, 0.3676], ["V", "4v", 0.5, 0.2439, 0.2428], ["Ge", "1f", 0.5, 0.5, 0], ["Ge", "2q", 0, 0, 0.249], ["Sb", "1h", 0.5, 0.5, 0.5]]}}, "notes_on_the_results": {"notes": ["The relaxed crystal is itself among the listed phases, one from Alexandria.", "The magnetic order is undecided, since the lowest states are too close to rank with confidence. DFT often gives a metal weak moments that the real one lacks, so this one's may not be real.", "Its states at the Fermi level have no value with spin–orbit coupling, since the ground state and the further runs with it and without it don't all have the same net moment, which may or may not be the coupling's doing."]}, "run_times": {"relaxation_and_ground_state": ["The learned potential PET-OMat, first guess at the structure, which DFT may not use (16 atoms): 13 s on 4 vCPUs (AMD EPYC).", "r²SCAN single point, 3 runs (16 atoms): from 14 s (144 k-points, light settings) to 32 s (48 k-points, spin-polarised) on 4 vCPUs (AMD EPYC), summing to 64 s.", "r²SCAN single point, 16 runs: from 7 s (16 atoms, 144 k-points, spin-polarised, light settings) to 76 s (16 atoms, 448 k-points, spin-polarised) on 16 vCPUs, summing to 7.2 min.", "r²SCAN relaxation (16 atoms, 180 k-points, 4 steps): 18 s on 16 vCPUs (AMD EPYC).", "r²SCAN single point with band energies (16 atoms, 448 k-points, bands at 195 k-points, spin-polarised): 1.7 min on 16 vCPUs (AMD EPYC).", "r²SCAN single point with density of states, 2 runs (16 atoms, 108 k-points, 864-point k-mesh for the density of states, spin-polarised): 46 to 56 s each on 16 vCPUs (AMD EPYC).", "r²SCAN+SOC single point with density of states (16 atoms, 108 k-points, 864-point k-mesh for the density of states): 3.9 min on 16 vCPUs (AMD EPYC).", "Together these used 4.0 vCPU-hours."]}}